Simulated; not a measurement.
{"formula": "CuAuSb2", "space_group": "Amm2", "property": "optical response and colour of a metal", "method": {"name": "r²SCAN", "program": "dft", "known_error": "In our tests on 21 metals, its reflectance near 633 nm missed the measured one by 4 percentage points in the median, but by 19 to 28 in copper, TiN and AuAl₂, and in an earlier test by 38 in VN."}, "notes": ["The spectrum is that of independent particles, without local fields or spin–orbit coupling. The free electrons' damping isn't calculated, but taken as 0.1 eV. The transitions between bands are smeared by 0.1 eV, and their lifetimes, which would smooth peaks and dips, are left out.", "r²SCAN puts the filled d bands of Cu and Au too high, so any transitions from them begin too low, in a true metal by some tenths of an eV.", "The lowest plasmon is taken as the first energy at which ε₁ rises through zero with an ε₂ under 2, or under 5 if that zero is sharp. The strongest peak of energy loss can lie far higher. Over 8 eV ε₁ often grazes zero, so the plasmon can be many eV wide, and another zero could have counted. Its energy hasn't been tested against measurement."], "structure": {"cell": {"a": 4.622, "b": 4.955, "c": 8.118}, "sites": [["Cu", "2a", 0, 0, 0], ["Au", "2b", 0.5, 0, 0.1648], ["Sb", "2a", 0, 0, 0.3541], ["Sb", "2b", 0.5, 0, 0.827]], "relaxed_in": "r²SCAN", "starting_structure": "a calculated one from the Alexandria database"}, "values": {"unscreened_plasma_energy_of_free_electrons_eV": 5.66, "least_unscreened_plasma_energy_over_polarisations_eV": 3.1, "polarisation_of_plasmon_and_onset": "along b", "lowest_plasmon_eV": 12.81, "interband_onset_eV": null, "reflectance_percent": {"450 nm": 52, "550 nm": 60, "633 nm": 60, "650 nm": 60}, "permittivity_at_633_nm": {"ε1": -4.7, "ε2": 16}, "interband_ε2": {"0.5 eV": 80, "0.75 eV": 46, "1 eV": 25, "1.25 eV": 16, "1.5 eV": 13, "2 eV": 16, "3 eV": 8.9, "5 eV": 7.7}, "plasmonic_quality_−ε1/ε2_at_633_nm": 0.29, "colour_CIELAB": {"L*": 82, "a*": -2, "b*": 7, "C*": 7}, "sunlight_absorbed_by_an_opaque_piece_percent": 37, "daylight_through_a_10_nm_film_percent": 28, "width_of_hyperbolic_range_eV": 0.0, "absorption_of_a_small_sphere_in_water_um2_per_um3": {"400 to 700 nm": 18, "700 to 1350 nm": 4.7}, "mean_interband_ε2_from_800_to_2500_nm": 33}, "ground_state": {"method": "r²SCAN", "program": "dft", "energy_above_hull_meV_per_atom": 89, "magnetic_order": "none"}, "notes_on_the_results": {"notes": ["A reflectance is a flat surface's at normal incidence, and the colour is that of its mirror reflection in daylight. They and ε are means over polarisations. The film is free-standing, and the sunlight is AM1.5G. The sphere is far smaller than the wavelength, and a value for a range is a mean over photon energy.", "The crystal is so anisotropic that the film is calculated from the whole tensor of ε, and not from its mean. The film's value is the daylight that passes through flat grains which are much wider than the wavelength, averaged over all their orientations, for unpolarised light that falls face on. A single crystal 10 nm thick would pass 20 to 37%, depending on its orientation. A film whose grains are far smaller than its thickness would pass 29%, by Bruggeman's effective medium. We haven't tested either model of the grains against a measured film, and grains of a size between them can give a value outside both.", "The free electrons' plasma energy is 5.66 eV (5.3 along a, 7.6 along b and 3.1 along c). The plasmon is given for light polarised along b, where the crystal conducts best. With the transitions between bands, the lowest plasmon lies at 12.81 eV, where that polarisation's ε₁ rises through zero and ε₂, with the free electrons' part, is 1.0.", "Up to 8 eV, the mean ε₂ of the transitions between bands has a local peak of 14 at 3.9 eV. For light polarised along b, the ε₂ of the transitions between bands is already over 1 at 0.3 eV, the lowest energy that is looked at, so no onset is given. A clear window, in which it stays under 1 just above the plasmon, is looked for only where the plasmon lies under 5 eV.", "At 633 nm, by axis, ε is −4.2 + 28i along a, −18 + 9.8i along b and 8.3 + 11i along c. Depending on the polarisation, it reflects 62% along a, 82% along b and 38% along c, a contrast of 44 points.", "Between 0.5 and 5 eV, a small sphere of it in water absorbs with its most prominent peak at 3.16 eV, where its cross-section for each volume is 35 μm² per μm³ and ε is −2.6 + 6.5i for the polarisation that absorbs most. By 5 eV that cross-section has risen further, to 74. The sphere's plasmon needs ε₁ near −3.5 and a small ε₂.", "From 0.94 eV to 4.13 eV, ε₁ is negative for one polarisation and positive for another. But to count as hyperbolic it has to be larger in size than ε₂ in both, and no such range is 0.05 eV wide. Within that stretch it comes nearest at 1.44 eV, where ε is −13 + 18i along a, −34 + 15i along b and 9.4 + 9.6i along c."]}, "run_times": {"this_property": ["r²SCAN single point with independent-particle optics (4 atoms, 672 k-points, 336-point k-mesh for the optics, 63 bands, k·p interpolation between the k-points): 91 s on 4 vCPUs (Intel Xeon)."]}}